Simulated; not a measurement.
{"formula": "Ba2Ti7O16", "space_group": "R-3", "property": "Seebeck coefficient against doping and temperature", "of": {"carriers": "holes"}, "method": {"name": "Boltzmann equation at a constant relaxation time, on HSE06's bands with spin–orbit coupling, as our own script fitted them to its levels and r²SCAN's", "program": "The DFT code and BoltzTraP2 26.3.1", "known_error": "In our only tests with gaps over 1 eV in r²SCAN, on three oxides and TiCoSb, whose gaps reach 2.2 eV, it fell short of all 14 measured coefficients, typically by a third. Our checks add no k-points between the lines that a note describes, so a value can occasionally be off by several times what they show, above all where many bands cross near an edge, as in a supercell."}, "notes": ["Each mass is that of one parabolic band with as many holes and the same conductivity or Seebeck coefficient.", "The values without an axis are for grains of all orientations side by side.", "While one sign of carrier conducts, the coefficient depends on how the relaxation time changes with energy, and not on its length. The second set of values has scattering in proportion to the density of states, which in doped crystals missed measurements by more, nearly always falling short, and sometimes had the wrong sign.", "Doping only moves the Fermi level in the static crystal's bands, which is crude at 10²¹ per cm³. Phonon drag and polarons are left out, and whether the crystal can be so doped or so heated isn't calculated.", "The remaining notes are on the crystal's structure and ground state.", "The gap in r²SCAN is typically 20 to 30% too narrow, by our tests."], "caution": "Some of these results are doubtful; see the notes after them.", "structure": {"cell": {"a": 6.168, "c": 25.366}, "sites": [["Ba", "6c", 0, 0, 0.3337], ["Ti", "3a", 0, 0, 0], ["Ti", "18f", 0.0021, 0.3681, 0.8818], ["O", "6c", 0, 0, 0.2301], ["O", "6c", 0, 0, 0.436], ["O", "18f", 0.0057, 0.2589, 0.9526], ["O", "18f", 0.0161, 0.2803, 0.138]], "relaxed_in": "r²SCAN", "starting_structure": "a guess, made by putting other elements into a known structure and scaling its cell"}, "values": {"net_doping_per_cm3": [1e+18, 1e+19, 1e+20, 1e+21], "seebeck_coefficient_microvolt_per_K": {"300 K": [764, 566, 369, 172], "600 K": [813, 614, 416, 216], "900 K": [841, 643, 444, 245]}, "seebeck_coefficient_with_scattering_by_density_of_states_microvolt_per_K": {"300 K": [659, 462, 277, 140], "600 K": [775, 576, 379, 189], "900 K": [817, 619, 421, 224]}, "seebeck_coefficient_by_axis_microvolt_per_K": {"a": {"300 K": [783, 585, 387, 187], "600 K": [825, 626, 428, 227], "900 K": [850, 651, 453, 253]}, "c": {"300 K": [732, 534, 336, 142], "600 K": [783, 585, 386, 187], "900 K": [817, 619, 420, 222]}}, "conductivity_over_relaxation_time_1e18_per_ohm_m_s": {"300 K": [0.0092, 0.092, 0.91, 9.1], "600 K": [0.0076, 0.076, 0.76, 7.3], "900 K": [0.0061, 0.061, 0.61, 5.8]}, "conductivity_over_relaxation_time_by_axis_1e18_per_ohm_m_s": {"a": {"300 K": [0.0086, 0.086, 0.87, 9.2], "600 K": [0.0081, 0.081, 0.81, 7.9], "900 K": [0.0069, 0.069, 0.68, 6.6]}, "c": {"300 K": [0.01, 0.1, 1.0, 8.9], "600 K": [0.0066, 0.066, 0.65, 5.9], "900 K": [0.0047, 0.047, 0.46, 4.3]}}, "fermi_level_below_the_valence_band_top_eV": {"300 K": [-0.15, -0.09, -0.03, 0.04], "600 K": [-0.37, -0.25, -0.13, 0.0], "900 K": [-0.6, -0.42, -0.25, -0.06]}, "conductivity_mass_in_electron_masses": {"300 K": [3.1, 3.1, 3.1, 3.1], "600 K": [3.7, 3.7, 3.7, 3.9], "900 K": [4.6, 4.6, 4.6, 4.8]}, "seebeck_mass_in_electron_masses": {"300 K": [8.1, 8.1, 8.1, 7.5], "600 K": [5.9, 5.9, 5.9, 5.5], "900 K": [4.9, 4.9, 4.9, 4.7]}, "highest_power_factor_over_relaxation_time_1e10_W_per_m_K2_s": {"300 K": 27, "600 K": 34, "900 K": 35}, "doping_at_that_power_factor_per_cm3": {"300 K": 1e+21, "600 K": 1e+21, "900 K": 1e+21}, "seebeck_coefficient_at_that_power_factor_microvolt_per_K": {"300 K": 176, "600 K": 216, "900 K": 245}, "gap_of_these_bands_eV": 3.99}, "ground_state": {"method": "r²SCAN", "program": "dft", "energy_above_hull_meV_per_atom": 146, "magnetic_order": "none"}, "notes_on_the_results": {"notes": ["The bands are r²SCAN's, corrected by a fit to HSE06's own levels at 34 k-points. Near the edges the fit misses a point that is left out of it by about 2 meV, on average.", "The bands have a gap of 3.99 eV, against a gap of 2.85 eV in r²SCAN with spin–orbit coupling.", "Within 0.3 eV of their top, the valence bands have maxima at Γ (one valley), at Γ (one valley, 0.04 eV lower) and at a point near k = (0, 0, 0.83) (2 valleys, 0.12 eV lower). Here k is in the reciprocal axes of the conventional cell. Valleys with a barrier of under 15 meV between them count as one. Where two bands cross, the interpolation can make the crossing look like a valley.", "The sums count the calculated bands' states within 1.2 eV of the band edges, with BoltzTraP2's limit on the Fermi function's argument (fd._FD_XMAX) set to 60. For the second set, our script finds the mean squared velocity at each energy in bins of 0.005 meV, on up to eight randomly shifted k-meshes.", "BoltzTraP2 interpolated the bands from 514 k-points that symmetry leaves distinct, and misses further points near the edges by about 1 meV. The crystal's lattice planes lie up to 8.5 Å apart, so each k-point near a band edge was put on a line of 16 across the zone, at right angles to those planes. As a check, the sums were repeated with lines of half as many, and with a Fourier series that is smoother from one line to the next, each time with other random shifts. That changes the given tables of Seebeck coefficients and conductivities by 2% or less, with a coefficient's size taken as at least 86 μV/K and at most 500.", "The highest power factor is sought among the dopings of 10¹⁷ to 10²¹ per cm³ that give the coefficient the carriers' own sign, and leave the Fermi level within 0.5 eV of the gap. At 600 and 900 K it is still rising at one of those limits."]}, "run_times": {"this_property": ["r²SCAN+SOC single point with band energies, 6 runs (25 atoms, 32 k-points): from 9 s (bands at 4 k-points) to 49 s (bands at 55 k-points) on 16 vCPUs (AMD EPYC), summing to 3.3 min.", "Gaussian-process model of a hybrid's correction to the bands, 3 runs: 1 to 3 s each on 4 vCPUs (AMD EPYC), summing to 6 s.", "HSE06+SOC single point with band energies, 4 runs (25 atoms, 16 k-points, light settings): from 97 s to 1.9 min (both of those: bands at 6 k-points) on 32 vCPUs (AMD EPYC), summing to 7.3 min.", "r²SCAN+SOC single point with band energies, 5 runs (25 atoms, 32 k-points, bands at 66 k-points): 42 s to 6.5 min each on 16 vCPUs (Intel Xeon), summing to 14 min.", "BoltzTraP2, band interpolation and Boltzmann transport, 3 runs (25 atoms, 26 bands): from 36 s (258 irreducible k-points) to 45 s (514 irreducible k-points) on 4 vCPUs (AMD EPYC), summing to 2.0 min.", "BoltzTraP2, band interpolation and search for valleys (25 atoms, 26 bands, 190 irreducible k-points): 3 s on 4 vCPUs (AMD EPYC).", "Together these used 8.5 vCPU-hours."]}}